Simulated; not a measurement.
{"formula": "CaP4O11", "space_group": "Cmce", "property": "point defect", "of": {"defect": "Y on Ca's site"}, "method": {"name": "r²SCAN supercell at one k-point, searched from several starting structures in PBEsol, corrected for its size, and set against HSE06's band edges", "program": "VASP 6.6.1, with our DFT code for the band edges and the permittivity, and pydefect 0.10.1 for the correction"}, "notes": ["Charges from +1 to −1 were calculated, in a supercell of 128 atoms whose images lie 12.2 Å apart. There, at one mean-value k-point, away from Γ, VASP relaxed eleven defect structures with PBEsol, and then, with r²SCAN, the best at each charge that the defect held. A relaxation stops, often at its first step in the second functional, once it is predicted to gain under 4 meV more in the first or 8 meV in the second, and that gain is counted. One that runs out of steps may have up to 50 meV left. The size correction (after Kumagai and Oba) uses a static permittivity of 3.9 to 5.7 by axis.", "This Y has its usual valence at a charge of +1, so at −1 the last electrons may be trapped on the host's atoms beside it. Only the nearest neighbours are listed, so longer bonds may be left out. HSE06 often makes so wide a gap too narrow, by a few tenths of an eV or, in the widest, by over 2 eV, so levels may lie further from one edge or both than is given, and one just inside the true gap may be missed. The edges' error also passes into the formation energies of charged states, and of those with a shallow or localised carrier.", "The remaining notes are on the crystal's structure and ground state.", "The gap in r²SCAN is typically 20 to 30% too narrow, by our tests."], "caution": "Some of these results are doubtful; see the notes after them.", "structure": {"cell": {"a": 12.715, "b": 12.182, "c": 12.708}, "sites": [["Ca", "8f", 0, 0.2335, 0.0281], ["P", "8d", 0.1792, 0, 0], ["P", "8f", 0, 0.094, 0.2876], ["P", "16g", 0.1736, 0.0619, 0.6622], ["O", "8e", 0.25, 0.3905, 0.25], ["O", "8f", 0, 0.1339, 0.3969], ["O", "8f", 0, 0.1667, 0.1958], ["O", "16g", 0.0979, 0.0096, 0.2697], ["O", "16g", 0.1251, 0.1047, 0.9788], ["O", "16g", 0.1266, 0.1502, 0.601], ["O", "16g", 0.2386, 0.0238, 0.403]], "relaxed_in": "r²SCAN", "starting_structure": "a calculated one from the Materials Project"}, "values": {"host_band_gap_eV": 7.4, "stable_charges": [1], "further_charges_may_be_stable": true, "transition_levels": [], "formation_energy_with_fermi_level_at_valence_band_top_eV": {"+1": -3.27}, "formation_energy_with_fermi_level_in_mid_gap_eV": 0.44, "growth_for_these_energies": {"favours_the_defect": "most", "chemical_potentials_from_elements_at_0_K_eV": {"Y": -8.27, "Ca": -6.26}, "in_equilibrium_with": ["elemental P", "solid CaP₂O₆", "solid YP₅O₁₄ from the Materials Project"]}}, "ground_state": {"method": "r²SCAN", "program": "our DFT code", "energy_above_hull_meV_per_atom": 0, "magnetic_order": "none"}, "notes_on_the_results": {"notes": ["Aligned by the mean electrostatic potential, HSE06's valence-band top lies 0.85 eV below r²SCAN's, and its conduction-band bottom 0.32 eV above r²SCAN's, whose gap is 6.23 eV with the supercell's settings. Unless it is said below, a deep level stays put while those edges move, so its depth changes by that edge's shift.", "At a charge of +1, it has 6 O at 2.18 to 2.28 Å, where Ca had 6 O at 2.28 to 2.34 Å. At a charge of −1, it has 6 O at 2.18 to 2.33 Å, where Ca had 6 O at 2.28 to 2.34 Å, and 2 O atoms have moved 1.5 to 1.7 Å off their sites.", "At a charge of −1 the extra electrons spread widely from each of the search's usual starting structures that settled in PBEsol, whose conduction band lies too low. So four distorted starting structures were relaxed again at a k-point where that band lies 0.54 eV higher. The lowest structure that kept those electrons localised was relaxed in r²SCAN at the usual k-point, and kept them there too.", "At a charge of −1, but for the move of the conduction-band bottom to HSE06's, electrons are bound hardly more deeply than in the perfect crystal, if at all, and may lie on the host. So that charge isn't counted. Whether a charge more negative than +1 is stable isn't known, since that turns on an energy that this method can't give.", "These numbers aren't settled, and are only for information. With the Fermi level at the valence-band top, the formation energy came out at 2.68 eV at a charge of 0 and 6.75 eV at −1. Counted from the valence-band top, the runs put the level (+1/−1) at 5.01 eV.", "O₂ is taken as no richer than at 1000 K and 1 bar, and all else is at 0 K. With the Fermi level less than 3.27 eV above the valence-band top its energy is below zero, so it would form until it had pushed the Fermi level back."], "on_the_method": {"known_error": "Twenty donors' levels were 0.15 eV from measured ones on average, but the seven deeper than 0.1 eV were 0.4 off and the worst 1.4; formation energies were 0.5 eV off for Schottky and Frenkel pairs, nearly all in halides, and a like calculation of neutral oxygen vacancies was 0.8 eV off."}}, "run_times": {"this_property": ["Our DFT code, r²SCAN single point (64 atoms, 16 k-points): 17 s on 16 vCPUs (Intel Xeon).", "Our DFT code, HSE06 single point with band energies (64 atoms, 8 k-points, bands at 1 k-point): 4.5 min on 32 vCPUs (Intel Xeon).", "Our DFT code, r²SCAN single point with band energies (64 atoms, 32 k-points, bands at 4 k-points): 11 s on 16 vCPUs (AMD EPYC).", "Our DFT code, r²SCAN DFPT Γ-point phonons, permittivity and Born charges with their ground state (64 atoms, 16 k-points, further k-points of its own for the field's response): 9.6 min on 16 vCPUs (Intel Xeon).", "pydefect, finite-size charge corrections, 11 runs: 2 to 4 s each on 4 vCPUs (AMD EPYC), summing to 30 s.", "Its runs, timed or not, include those on the perfect crystal, and any on an element, but not those behind its hull of competing phases."]}}